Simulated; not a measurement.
{"series": "A metal's adatom takes a ligand from the terrace and desorbs (the metal and its face: Nb on Nb(110); the element that it takes: F; its other ligands, which are O atoms: 1; the atoms of that element on the cell's terrace: 4)", "what_changes": "the atoms of that element that it already has", "about": "These values are gathered from the members' own records, and the series may have further members that aren't given here. A pair of members is compared in the methods that have both. The methods disagree on it if two put it in opposite orders, each by more than any stated margin, and it's otherwise too close to tell if one is within that margin. Signs are counted likewise. A percentage is null where the mean size is within the margin. Agreement between methods doesn't show that they're right.", "quantities": [{"quantity": "the barrier to the ligand's uptake, from the lowest earlier minimum, in eV", "methods_and_checks": ["Plane-wave PAW DFT on slabs in the DFT code, with no zero-point terms. A learned potential proposed the structures, r²SCAN+rVV10 converged them, and any other method is a single point on those. This sort of step hasn't been checked against measurements. In a related check of 14 measured bonds of H, O, Cl and I atoms to metals, r²SCAN+rVV10 overbound by a mean 12% (28% in the four with a halogen), where RPBE erred by 5%. RPBE has no dispersion term, so can put a state that dispersion binds, as it does a large adsorbed molecule, far too high. The methods' agreement is therefore also counted without it. Each member's path starts from just one arrangement. So a difference of several tenths of an eV, or as much as a barrier itself, may only reflect the side from which the ligand comes, or a missed path."], "members": [{"member": "0", "note": "Its own record lists a doubt. It counts from a form of the surface 0.29 eV below the prepared one.", "r²SCAN+rVV10": 0.47, "rev-vdW-DF2": 0.37, "RPBE": 0.31}, {"member": "1", "note": "Its own record lists a doubt. The barrier counts from before a move of 1.6 Å to the path's start, whose own saddle wasn't located. Its path ends 0.16 eV above the lowest adsorbed product found. ", "r²SCAN+rVV10": 0.63, "rev-vdW-DF2": 0.55, "RPBE": 0.37}, {"member": "2", "note": "Its own record lists a doubt. It counts from a form of the surface 0.19 eV below the prepared one. Its path ends 0.37 eV above the lowest adsorbed product found.", "r²SCAN+rVV10": 0.69, "rev-vdW-DF2": 0.61, "RPBE": 0.74}], "agreement": {"margin": 0.03, "all methods but RPBE": {"on_each_member's_sign": {"agree": 3, "disagree": 0}, "on_each_pair's_order": {"agree": 3, "disagree": 0}}, "all methods": {"on_each_member's_sign": {"agree": 3, "disagree": 0}, "on_each_pair's_order": {"agree": 3, "disagree": 0}}, "rev-vdW-DF2 against r²SCAN+rVV10": {"on_each_member's_sign": {"agree": 3, "disagree": 0}, "on_each_pair's_order": {"agree": 3, "disagree": 0}, "mean_difference": -0.0867, "mean_absolute_difference_as_percent_of_the_mean_size": 14.5, "mean_absolute_difference_in_changes_between_members_as_percent_of_their_mean_size": 9.1}, "RPBE against r²SCAN+rVV10": {"on_each_member's_sign": {"agree": 3, "disagree": 0}, "on_each_pair's_order": {"agree": 3, "disagree": 0}, "mean_difference": -0.123, "mean_absolute_difference_as_percent_of_the_mean_size": 26.3, "mean_absolute_difference_in_changes_between_members_as_percent_of_their_mean_size": 140.9}}}, {"quantity": "the reaction energy of the ligand's uptake, to the lowest adsorbed product found, in eV", "methods_and_checks": ["Plane-wave PAW DFT on slabs in the DFT code, with no zero-point terms. A learned potential proposed the structures, r²SCAN+rVV10 converged them, and any other method is a single point on those. This sort of step hasn't been checked against measurements. In a related check of 14 measured bonds of H, O, Cl and I atoms to metals, r²SCAN+rVV10 overbound by a mean 12% (28% in the four with a halogen), where RPBE erred by 5%. RPBE has no dispersion term, so can put a state that dispersion binds, as it does a large adsorbed molecule, far too high. The methods' agreement is therefore also counted without it."], "members": [{"member": "0", "note": "Its own record lists a doubt. It counts from a form of the surface 0.29 eV below the prepared one.", "r²SCAN+rVV10": 0.03, "rev-vdW-DF2": -0.08, "RPBE": -0.15}, {"member": "1", "note": "Its own record lists a doubt.", "r²SCAN+rVV10": 0.45, "rev-vdW-DF2": 0.31}, {"member": "2", "note": "Its own record lists a doubt. It counts from a form of the surface 0.19 eV below the prepared one.", "r²SCAN+rVV10": 0.28, "rev-vdW-DF2": 0.23}]}, {"quantity": "the desorption energy of the lowest adsorbed product found, in eV", "methods_and_checks": ["Plane-wave PAW DFT on slabs in the DFT code, with no zero-point terms. A learned potential proposed the structures, r²SCAN+rVV10 converged them, and any other method is a single point on those. This sort of step hasn't been checked against measurements. In a related check of 14 measured bonds of H, O, Cl and I atoms to metals, r²SCAN+rVV10 overbound by a mean 12% (28% in the four with a halogen), where RPBE erred by 5%. RPBE has no dispersion term, so can put a state that dispersion binds, as it does a large adsorbed molecule, far too high. The methods' agreement is therefore also counted without it."], "members": [{"member": "0", "note": "Its own record lists a doubt.", "r²SCAN+rVV10": 5.53, "rev-vdW-DF2": 5.23, "RPBE": 3.91}, {"member": "1", "note": "Its own record lists a doubt.", "r²SCAN+rVV10": 4.55, "rev-vdW-DF2": 4.1, "RPBE": 2.78}, {"member": "2", "note": "Its own record lists a doubt.", "r²SCAN+rVV10": 3.81, "rev-vdW-DF2": 3.14, "RPBE": 1.62}], "agreement": {"margin": 0.03, "all methods but RPBE": {"on_each_member's_sign": {"agree": 3, "disagree": 0}, "on_each_pair's_order": {"agree": 3, "disagree": 0}}, "all methods": {"on_each_member's_sign": {"agree": 3, "disagree": 0}, "on_each_pair's_order": {"agree": 3, "disagree": 0}}, "rev-vdW-DF2 against r²SCAN+rVV10": {"on_each_member's_sign": {"agree": 3, "disagree": 0}, "on_each_pair's_order": {"agree": 3, "disagree": 0}, "mean_difference": -0.473, "mean_absolute_difference_as_percent_of_the_mean_size": 10.2, "mean_absolute_difference_in_changes_between_members_as_percent_of_their_mean_size": 21.5}, "RPBE against r²SCAN+rVV10": {"on_each_member's_sign": {"agree": 3, "disagree": 0}, "on_each_pair's_order": {"agree": 3, "disagree": 0}, "mean_difference": -1.86, "mean_absolute_difference_as_percent_of_the_mean_size": 40.2, "mean_absolute_difference_in_changes_between_members_as_percent_of_their_mean_size": 33.1}}}, {"quantity": "the reaction energy, to the product in the gas, in eV", "methods_and_checks": ["Plane-wave PAW DFT on slabs in the DFT code, with no zero-point terms. A learned potential proposed the structures, r²SCAN+rVV10 converged them, and any other method is a single point on those. This sort of step hasn't been checked against measurements. In a related check of 14 measured bonds of H, O, Cl and I atoms to metals, r²SCAN+rVV10 overbound by a mean 12% (28% in the four with a halogen), where RPBE erred by 5%. RPBE has no dispersion term, so can put a state that dispersion binds, as it does a large adsorbed molecule, far too high. The methods' agreement is therefore also counted without it."], "members": [{"member": "0", "note": "Its own record lists a doubt. It counts from a form of the surface 0.29 eV below the prepared one.", "r²SCAN+rVV10": 5.56, "rev-vdW-DF2": 5.15, "RPBE": 3.76}, {"member": "1", "note": "Its own record lists a doubt.", "r²SCAN+rVV10": 5.0, "rev-vdW-DF2": 4.41, "RPBE": 2.94}, {"member": "2", "note": "Its own record lists a doubt. It counts from a form of the surface 0.19 eV below the prepared one.", "r²SCAN+rVV10": 4.09, "rev-vdW-DF2": 3.37, "RPBE": 2.03}], "agreement": {"margin": 0.03, "all methods but RPBE": {"on_each_member's_sign": {"agree": 3, "disagree": 0}, "on_each_pair's_order": {"agree": 3, "disagree": 0}}, "all methods": {"on_each_member's_sign": {"agree": 3, "disagree": 0}, "on_each_pair's_order": {"agree": 3, "disagree": 0}}, "rev-vdW-DF2 against r²SCAN+rVV10": {"on_each_member's_sign": {"agree": 3, "disagree": 0}, "on_each_pair's_order": {"agree": 3, "disagree": 0}, "mean_difference": -0.573, "mean_absolute_difference_as_percent_of_the_mean_size": 11.7, "mean_absolute_difference_in_changes_between_members_as_percent_of_their_mean_size": 21.1}, "RPBE against r²SCAN+rVV10": {"on_each_member's_sign": {"agree": 3, "disagree": 0}, "on_each_pair's_order": {"agree": 3, "disagree": 0}, "mean_difference": -1.97, "mean_absolute_difference_as_percent_of_the_mean_size": 40.4, "mean_absolute_difference_in_changes_between_members_as_percent_of_their_mean_size": 17.7}}}]}